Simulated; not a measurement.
{"formula": "ZrOS", "space_group": "P4/nmm", "property": "quasiparticle band gap", "method": {"name": "G₀W₀ from r²SCAN, without phonons or spin–orbit coupling, but for the values that name the coupling", "program": "dft", "known_error": "In our tests on 47 oxides of early transition metals, G₀W₀ from r²SCAN was nearly always too wide: by 0.3 eV on average against ten band gaps, and by 1.2 against 37 edges of absorption. With Ti, V or Cr that is probably partly because our basis is incomplete."}, "notes": ["For the gap with spin–orbit coupling, each band edge is moved as the coupling moves it in r²SCAN.", "The DFT code gives the quasiparticle levels, and our own scripts extrapolate them in plane waves and k-points and interpolate them onto a denser mesh of k-points.", "The remaining notes are on the crystal's structure and ground state.", "A real form can lie above another if it is made at high pressure or temperature. DFT can also misrank two forms, as r²SCAN puts rutile above anatase, and hcp Co above bcc."], "caution": "The crystal's structure or ground state is in some doubt; see the notes after the results.", "structure": {"origin_choice": 2, "cell": {"a": 3.601, "c": 6.377}, "sites": [["Zr", "2c", 0.25, 0.25, 0.1958], ["O", "2a", 0.75, 0.25, 0], ["S", "2c", 0.25, 0.25, 0.6288]], "relaxed_in": "r²SCAN", "starting_structure": "a calculated one from the Materials Project"}, "values": {"band_gap_eV": 1.85, "gap_type": "direct", "valence_top_at": "Γ", "conduction_bottom_at": "Γ", "least_direct_gap_eV": 1.85, "numerical_error_eV": 0.06, "quasiparticle_weight_at_valence_top": 0.78, "quasiparticle_weight_at_conduction_bottom": 0.8, "gap_between_the_same_states_in_r²SCAN_eV": 1.19, "gap_between_the_same_states_with_bare_exchange_eV": 8.2, "band_gap_with_spin_orbit_eV": 1.8, "least_direct_gap_with_spin_orbit_eV": 1.8}, "ground_state": {"method": "r²SCAN", "program": "dft", "energy_above_hull_meV_per_atom": 29, "band_gap_eV": 1.19, "magnetic_order": "none"}, "notes_on_the_results": {"notes": ["On 144 k-points, with the screening and the empty bands cut off at 100 eV, G₀W₀'s gap is an unconverged 1.69 eV. Extrapolating the mesh, from 72 and 144 points, changes that by 0.00 eV. Extrapolating the basis, by runs with harder PAW files and cutoffs of up to 400 eV on a coarser mesh, and by a remainder that is fitted to higher cutoffs in small cells, changes it by +0.16 eV. The numerical error is about ±0.06 eV, mostly from the basis.", "The remaining notes are on the crystal's structure and ground state.", "The crystal lies 29 meV per atom above another structure of this formula, a measured one (COD 9009070) in space group P2_13."]}, "run_times": {"this_property": ["G₀W₀@r²SCAN quasiparticle energies with their ground state, 6 runs (6 atoms): from 7 s (8 k-points, 212 bands, 100 eV screening cutoff) to 54 s (8 k-points, 1,526 bands, 400 eV screening cutoff) on 4 vCPUs (AMD EPYC), summing to 2.1 min.", "r²SCAN single point with band energies (6 atoms, 100 k-points, bands at 25 k-points): 6 s on 4 vCPUs (AMD EPYC).", "r²SCAN+SOC single point with band energies (6 atoms, 100 k-points, with a search for the band edges over many further k-points): 5 s on 16 vCPUs (AMD EPYC).", "Together these used 10 vCPU-minutes."]}}